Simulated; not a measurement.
{"formula": "Rb2(OH)Br", "space_group": "P2_1/m", "property": "point defect", "of": {"defect": "interstitial H"}, "method": {"name": "r²SCAN+rVV10 supercell at one k-point, searched from several starting structures in PBEsol, corrected for its size, and set against HSE06's band edges", "program": "VASP 6.6.1, with our DFT code for the band edges and the permittivity, and pydefect 0.10.1 for the correction"}, "notes": ["Charges from +1 to −1 were calculated, in a supercell of 50 atoms whose images lie 10.3 Å apart. There, at one mean-value k-point, away from Γ, VASP relaxed eleven defect structures with PBEsol, and then, with r²SCAN+rVV10, the best at each charge that the defect held. A relaxation stops, often at its first step in the second functional, once it is predicted to gain under 4 meV more in the first or 8 meV in the second, and that gain is counted. One that runs out of steps may have up to 50 meV left. The size correction (after Kumagai and Oba) uses a static permittivity of 4.9 to 6.2 by axis.", "Only its likeliest places were calculated, so a lower one may have been missed. Only the nearest neighbours are listed, so longer bonds may be left out. HSE06 often makes so wide a gap too narrow, by a few tenths of an eV or, in the widest, by over 2 eV, so levels may lie further from one edge or both than is given, and one just inside the true gap may be missed. The edges' error also passes into the formation energies of charged states, and of those with a shallow or localised carrier.", "The remaining notes are on the crystal's structure and ground state.", "The gap in r²SCAN+rVV10 is typically 20 to 30% too narrow, by our tests."], "caution": "Some of these results are doubtful; see the notes after them.", "structure": {"cell": {"a": 6.848, "b": 4.43, "c": 8.845, "beta": 108.38}, "sites": [["Rb", "2e", 0.207, 0.25, 0.3831], ["Rb", "2e", 0.2175, 0.25, 0.9643], ["O", "2e", 0.808, 0.25, 0.8291], ["H", "2e", 0.6595, 0.25, 0.7886], ["Br", "2e", 0.6764, 0.25, 0.3016]], "relaxed_in": "r²SCAN+rVV10", "starting_structure": "a calculated one from the Materials Project"}, "values": {"host_band_gap_eV": 5.05, "stable_charges": [1, 0, -1], "transition_levels": [{"charges": "+1/0", "above_valence_band_eV": 3.49, "below_conduction_band_eV": 1.56, "kind": "electron localised at the defect"}, {"charges": "0/-1", "above_valence_band_eV": null, "below_conduction_band_eV": null}], "formation_energy_with_fermi_level_at_valence_band_top_eV": {"+1": -1.8, "0": 1.69, "-1": 6.0}, "formation_energy_with_fermi_level_in_mid_gap_eV": 0.72, "growth_for_these_energies": {"favours_the_defect": "most", "chemical_potentials_from_elements_at_0_K_eV": {"H": -0.71}, "in_equilibrium_with": ["the phases into which the crystal would decompose, in its place", "H₂ gas at 1000 K and 1 bar"]}, "opposite_growth": {"chemical_potentials_from_elements_at_0_K_eV": {"H": -2.0}, "in_equilibrium_with": ["the phases into which the crystal would decompose, in its place", "solid RbOH from the Materials Project", "solid Rb₂O₂ from the Materials Project"], "adds_to_formation_energy_eV": 1.29}, "unpaired_electrons": {"+1": 0, "0": 1, "-1": 0}, "capture_of_a_carrier": {"charge_before": 0, "captures": "hole", "zero_phonon_line_eV": 3.49, "relaxation_energy_eV": 3.09, "mean_phonon_energy_meV": 157, "huang_rhys_factor": null, "classical_barrier_to_nonradiative_capture_eV": 0.01, "emission_peak_if_radiative_eV": null, "emission_width_at_300_K_eV": null}}, "ground_state": {"method": "r²SCAN+rVV10", "program": "our DFT code", "energy_above_hull_meV_per_atom": 9, "magnetic_order": "none"}, "notes_on_the_results": {"notes": ["Aligned by the mean electrostatic potential, HSE06's valence-band top lies 0.76 eV below r²SCAN+rVV10's, and its conduction-band bottom 0.30 eV above r²SCAN+rVV10's, whose gap is 3.99 eV with the supercell's settings. Unless it is said below, a deep level stays put while those edges move, so its depth changes by that edge's shift.", "At the level (+1/0) the electron is localised in an antibonding orbital around one O (one with 2 H and 5 Rb neighbours). Its energy is taken from the orbital that it fills, in the distorted cell with that orbital empty, since r²SCAN would spread it out, and moves with the conduction-band bottom from r²SCAN to HSE06. The level (0/−1) isn't settled, since if the localised electron comes out too deep, it comes out too near the conduction band. The crossing (+1/−1) doesn't depend on that, and lies 3.90 eV above the valence-band top.", "At a charge of +1, it has 1 O at 0.98 Å, and one O atom has moved 0.8 Å towards it. At a charge of −1, it has 4 Rb at 2.57 to 2.65 Å and 1 O at 3.12 Å. At a charge of 0 the defect has the localised electron. 44% of its orbital is on one O, with 30% on one H and 6% on one Rb nearby. The O's 2 bonds to H, of 0.98 Å, change by between −0.01 and +0.44 Å, and its 5 bonds to Rb, of 2.98 to 3.56 Å, change by between −0.77 and +0.47 Å. The O moves 0.86 Å relative to those neighbours.", "These energies put the crystal 9 meV per atom above its competing phases of other formulas, which is within the functional's error, so it is taken as level with them, which narrows the chemical potentials' range or fixes them.", "At a charge of 0 the defect can capture a hole from the valence-band top, which frees 3.49 eV. The atoms then move, by 9.1 amu^½ Å in mass-weighted distance, and give 3.09 eV to phonons, so the emission peaks at 0.41 eV. Of that relaxation, 0.39 eV is the correction for the cell's size, mostly for the ions' polarisation beyond it. The motion and its forces are only those within the cell. By the forces that set off that motion, the phonons' mean energy is 157 meV, and so the Huang–Rhys factor is 20. That makes the band 1.64 eV wide at half its height in the cold, and 1.64 eV at 300 K. The two states' parabolas cross 0.01 eV up, which is the classical barrier to capture without light. Any error in HSE06's gap passes into these energies. Stiff modes rule the phonons' mean energy, and far softer ones the atoms' motion, so that Huang–Rhys factor can't be trusted. By these energies so much of what the capture frees goes to phonons that it would hardly give light, so its peak and width are only for information. The hole is taken from its band's edge, though by this method it first traps itself in this crystal, by 0.91 eV, which would lower the zero-phonon line by as much. In our tests in GaN, this method's emission peaks were 0.15 to 0.9 eV too low.", "These numbers aren't settled, and are only for information. Counted from the valence-band top, the runs put the level (0/−1) at 4.30 eV.", "Br₂, H₂ and O₂ are taken as no richer than at 1000 K and 1 bar, and all else is at 0 K. Steam and hydrogen's other gaseous compounds are counted only as solids at 0 K, so in a crystal that hydrogen reduces easily the true formation energy is higher. With the Fermi level less than 1.80 eV above the valence-band top its energy is below zero, so it would form until it had pushed the Fermi level back."], "on_the_method": {"known_error": "This sort of defect wasn't checked systematically, but donors' levels deeper than 0.1 eV were 0.4 eV from measured ones on average, and anion vacancies' 0.6 eV; formation energies were 0.5 eV off for Schottky and Frenkel pairs, nearly all in halides, and a like calculation of neutral oxygen vacancies was 0.8 eV off."}}, "run_times": {"this_property": ["Our DFT code, r²SCAN single point, 2 runs (10 atoms): 7 s (36 k-points) and 13 s (144 k-points) on 4 vCPUs (AMD EPYC).", "Our DFT code, r²SCAN single point with band energies (10 atoms, 36 k-points, bands at 96 k-points): 9 s on 16 vCPUs (AMD EPYC).", "Our DFT code, r²SCAN single point with band energies (10 atoms, 36 k-points, bands at 37 k-points): 7 s on 4 vCPUs (AMD EPYC).", "Our DFT code, HSE06 single point with band energies (10 atoms, 30 k-points, bands at 3 k-points): 73 s on 16 vCPUs (Intel Xeon).", "Our DFT code, r²SCAN single point with band energies (10 atoms, 80 k-points, bands at 4 k-points): 9 s on 4 vCPUs (Intel Xeon).", "Our DFT code, r²SCAN DFPT Γ-point phonons, permittivity and Born charges with their ground state (10 atoms, 36 k-points, further k-points of its own for the field's response): 23 s on 16 vCPUs (Intel Xeon).", "pydefect, finite-size charge corrections, 14 runs: 2 to 4 s each on 4 vCPUs (AMD EPYC), summing to 39 s.", "Its runs, timed or not, include those on the perfect crystal, and any on an element, but not those behind its hull of competing phases."]}}